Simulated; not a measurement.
{"formula": "CaO2", "space_group": "Pna2_1", "property": "Seebeck coefficient against doping and temperature", "of": {"carriers": "electrons"}, "method": {"name": "Boltzmann equation at a constant relaxation time, on r²SCAN's bands with spin–orbit coupling", "program": "The DFT code and BoltzTraP2 26.3.1", "known_error": "In our only tests with gaps over 1 eV in r²SCAN, on three oxides and TiCoSb, whose gaps reach 2.2 eV, it fell short of all 14 measured coefficients, typically by a third."}, "notes": ["BoltzTraP2 interpolated the bands from 357 k-points that symmetry leaves distinct, and misses further points near the edges by about 3 meV.", "Each mass is that of one parabolic band with as many electrons and the same conductivity or Seebeck coefficient.", "The values without an axis are for grains of all orientations side by side.", "While one sign of carrier conducts, the coefficient depends on how the relaxation time changes with energy, and not on its length. The second set of values has scattering in proportion to the density of states, which in doped crystals missed measurements by more, nearly always falling short, and sometimes had the wrong sign.", "Doping only moves the Fermi level in the static crystal's bands, which is crude at 10²¹ per cm³. Phonon drag and polarons are left out, and whether the crystal can be so doped or so heated isn't calculated.", "The remaining notes are on the crystal's structure and ground state.", "The gap in r²SCAN is typically 20 to 30% too narrow, by our tests."], "caution": "Some of these results are doubtful; see the notes after them.", "structure": {"cell": {"a": 7.035, "b": 3.581, "c": 5.908}, "sites": [["Ca", "4a", 0.1264, 0.1534, 0], ["O", "4a", 0.081, 0.3492, 0.3933], ["O", "4a", 0.1653, 0.1592, 0.5946]], "relaxed_in": "r²SCAN", "starting_structure": "a calculated one from the Open Quantum Materials Database"}, "values": {"net_doping_per_cm3": [1e+18, 1e+19, 1e+20, 1e+21], "seebeck_coefficient_microvolt_per_K": {"300 K": [-761, -563, -366, -179], "600 K": [-833, -635, -437, -240], "900 K": [-866, -668, -469, -271]}, "seebeck_coefficient_with_scattering_by_density_of_states_microvolt_per_K": {"300 K": [-703, -505, -309, -133], "600 K": [-802, -604, -406, -216], "900 K": [-852, -654, -456, -261]}, "seebeck_coefficient_by_axis_microvolt_per_K": {"a": {"300 K": [-732, -534, -336, -143], "600 K": [-797, -599, -400, -204], "900 K": [-842, -644, -445, -249]}, "b": {"300 K": [-745, -547, -350, -165], "600 K": [-826, -628, -430, -236], "900 K": [-873, -675, -476, -280]}, "c": {"300 K": [-770, -572, -374, -188], "600 K": [-840, -642, -443, -246], "900 K": [-868, -670, -471, -273]}}, "conductivity_over_relaxation_time_1e18_per_ohm_m_s": {"300 K": [0.011, 0.11, 1.1, 10], "600 K": [0.0085, 0.085, 0.85, 8.2], "900 K": [0.0072, 0.072, 0.71, 6.9]}, "conductivity_over_relaxation_time_by_axis_1e18_per_ohm_m_s": {"a": {"300 K": [0.0054, 0.054, 0.54, 4.6], "600 K": [0.0032, 0.032, 0.32, 2.9], "900 K": [0.0024, 0.024, 0.23, 2.2]}, "b": {"300 K": [0.0036, 0.036, 0.35, 3.1], "600 K": [0.0025, 0.025, 0.25, 2.4], "900 K": [0.0021, 0.021, 0.21, 2.1]}, "c": {"300 K": [0.023, 0.23, 2.3, 22], "600 K": [0.02, 0.2, 2.0, 19], "900 K": [0.017, 0.17, 1.7, 17]}}, "fermi_level_above_the_conduction_band_bottom_eV": {"300 K": [-0.17, -0.11, -0.05, 0.02], "600 K": [-0.39, -0.27, -0.15, -0.02], "900 K": [-0.63, -0.45, -0.27, -0.09]}, "conductivity_mass_in_electron_masses": {"300 K": [2.6, 2.6, 2.6, 2.8], "600 K": [3.3, 3.3, 3.3, 3.5], "900 K": [3.9, 3.9, 3.9, 4.1]}, "seebeck_mass_in_electron_masses": {"300 K": [7.9, 7.9, 7.9, 8.0], "600 K": [6.9, 6.9, 6.9, 6.7], "900 K": [6.0, 6.0, 5.9, 5.8]}, "highest_power_factor_over_relaxation_time_1e10_W_per_m_K2_s": {"300 K": 32, "600 K": 47, "900 K": 51}, "doping_at_that_power_factor_per_cm3": {"300 K": 1e+21, "600 K": 1e+21, "900 K": 1e+21}, "seebeck_coefficient_at_that_power_factor_microvolt_per_K": {"300 K": -179, "600 K": -240, "900 K": -271}, "gap_of_these_bands_eV": 4.21}, "ground_state": {"method": "r²SCAN", "program": "dft", "energy_above_hull_meV_per_atom": 0, "magnetic_order": "none"}, "notes_on_the_results": {"notes": ["The bands have a gap of 4.21 eV, against a gap of 4.21 eV without spin–orbit coupling.", "Within 0.3 eV of their bottom, the conduction bands have minima at a point near k = (0.5, 0.31, 0.38) (4 valleys), at the zone-boundary point k = (0.5, 0.5, 0.5) (one valley, in one spin–orbit branch, 0.05 eV higher), at a point near k = (0.5, 0, 0.32) (2 valleys, in one spin–orbit branch, 0.17 eV higher) and at a point near k = (0.25, 0, 0.5) (2 valleys, 0.29 eV higher). Here k is in the reciprocal axes of the conventional cell. Valleys with a barrier of under 15 meV between them count as one. Where the coupling parts the spins, a valley that is named for a point may lie beside it.", "The highest power factor is sought among the dopings of 10¹⁷ to 10²¹ per cm³ that give the coefficient the carriers' own sign, and leave the Fermi level within 0.5 eV of the gap. At 300, 600 and 900 K it is still rising at one of those limits."]}, "run_times": {"this_property": ["r²SCAN+SOC single point with band energies, 3 runs (12 atoms, 60 k-points): from 36 s (bands at 60 k-points) to 56 s (bands at 203 k-points) on 16 vCPUs (Intel Xeon), summing to 2.2 min.", "BoltzTraP2, band interpolation and Boltzmann transport (12 atoms, 24 bands, 357 irreducible k-points): 11 s on 4 vCPUs (AMD EPYC).", "BoltzTraP2, band interpolation and search for valleys (12 atoms, 24 bands, 357 irreducible k-points): 5 s on 4 vCPUs (AMD EPYC).", "Together these used 37 vCPU-minutes."]}}